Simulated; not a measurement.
{"formula": "Pr2Ru2O7", "space_group": "Fd-3m", "property": "magnetic ground state among collinear orders", "method": {"name": "r²SCAN", "program": "our DFT code", "known_error": "On insulators without a U in our tests, it told rightly whether a magnet has a net moment or is an antiferromagnet in 124 of 135, missed measured ordered moments by 0.4 μB on average, and gave an order to 9 of 22 that really have none. Its competing phases and elements may have used one too. Put on one zero, their energies agreed within 0.13 meV per atom in nine of ten, but about one magnetic run in fifty ended in another state."}, "notes": ["The moments are spins alone, and a site's is that within a sphere whose radius is about 0.4 of its atom's shortest bond. That holds only a third to three quarters of a 4d or 5d ion's spin.", "A label such as O2 counts that element's sites, in the structure's order.", "Pr is calculated as trivalent, with its 4f electrons held in the core, so their moment and levels are left out. Its PAW file is pslibrary's, regenerated with an added f projector that was set by agreement with VASP.", "Pr's filled 4f level can really lie above the anions' bands, and narrow the gap greatly."], "caution": "Some of these results are doubtful; see the notes after them.", "values": {"magnetic_order_without_4f_moments": "antiferromagnetic", "kind_of_order_is_decided_in_this_method": false, "net_moment_without_4f_moments_μB_per_formula_unit": 0.0, "site_moments_without_4f_moments_μB": {"Ru": [1.18, -1.18], "O2": [0.09, -0.09, 0.0]}, "list_of_orders": [{"order": "the ground state's order (spins opposed in 2/3 of the Ru–Ru pairs at 3.69 Å and 1/3 at 6.40 Å)", "energy_meV_per_magnetic_atom": -81}, {"order": "spins opposed in 2/3 of the Ru–Ru pairs at 3.69 Å and 2/3 at 6.40 Å", "energy_meV_per_magnetic_atom": -80}, {"order": "spins opposed in half of the Ru–Ru pairs at 3.69 Å and half at 6.40 Å", "energy_meV_per_magnetic_atom": -59}, {"order": "spins opposed in 1/3 of the Ru–Ru pairs at 3.69 Å and 2/3 at 6.40 Å", "energy_meV_per_magnetic_atom": -37}, {"order": "parallel spins", "energy_meV_per_magnetic_atom": 0}]}, "structure": {"origin_choice": 2, "cell": {"a": 10.439}, "sites": [["Pr", "16c", 0, 0, 0], ["Ru", "16d", 0.5, 0.5, 0.5], ["O", "8a", 0.125, 0.125, 0.125], ["O", "48f", 0.4207, 0.125, 0.125]], "relaxed_in": "r²SCAN", "starting_structure": "a calculated one from the Materials Project"}, "measured": ["The measured magnetic order of its Ru atoms is antiferromagnetic, with k = (0, 0, 0), at 1.5 K, by neutron diffraction, on a powder (van Duijn et al., arXiv:1407.0661, 2014).", "The measured ordered moment of its Ru atoms is 1.48 μB, at 1.5 K, by neutron diffraction, on a powder (van Duijn et al., arXiv:1407.0661, 2014).", "A real order can be non-collinear, or repeat over a longer distance than any of the few arrangements that are calculated.", "An ordered moment that is measured by neutrons includes the orbital part, and in an antiferromagnet is lowered by zero-point fluctuations of the spins, while a calculated one is the spin within a sphere."], "ground_state": {"method": "r²SCAN", "program": "our DFT code", "energy_above_hull_meV_per_atom": 12}, "notes_on_the_results": {"notes": ["By their coarse meshes of k-points, the list's energies can be several meV off.", "The magnetic order is undecided, since the states that were compared may fill their orbitals differently. The values are for the one that ends lowest. Spins are opposed in 2/3 of the Ru–Ru pairs at 3.69 Å.", "This is the lowest state found from six collinear starts. The list's distances and energies, per Ru, are from rougher runs with fewer k-points, on the structure relaxed from parallel spins. With the two compared states relaxed and with the full k-points, this state lies 86 meV per Ru below parallel spins. The list leaves out the state without moments, which lies at +295.", "This order drops a symmetry axis through the Ru ions, whose partly filled d level can then take a filling of its orbitals that parallel spins may have missed. So its difference from parallel spins may not be a coupling of the spins, and the order is in doubt.", "In its magnetic order, a distortion shifts atoms by up to 0.02 Å, which is averaged out in the structure that is given.", "Without a U, the gap in r²SCAN of a compound with moments on an open d shell can be several times too narrow.", "The ground state leaves out spin–orbit coupling, which is strong on Ru, and can change or remove the moments, and with them the order and any gap."]}}